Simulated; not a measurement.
{"material": "amorphous SiO₂/largely crystalline HfO₂ with an oxide layer of 75% Nd and 25% Sr", "family": "dipole layers between amorphous silica and largely crystalline hafnia", "design": {"dopant": "Nd", "codopant": "Sr", "share": 25}, "added_cations_1e14_per_cm2": {"Nd": 5.44, "Sr": 1.81}, "method": "Learned potentials made this structure. NEP89 quenched the two films, and PET-MAD relaxed them, and then, with every mass set to 25 u, melted the middle of the stack at 5000 K, held it at 3200 K for 4.5 ps, cooled it to 1400 K in 9 ps and then to 100 K, and relaxed it. r²SCAN in our DFT code at 500 eV (PAW, Γ point, dipole correction) then relaxed it for up to 12 steps, towards 0.12 eV/Å. Atoms tagged 0 stayed where the potentials put them, and those tagged 2 moved as one body. The undoped stacks' and crystalline oxides' values were calculated beforehand in our DFT code, with the same PAW files. A threshold shift is the vacuum step of a blank, which is the same stack with a layer of HfO₂, less this stack's. The learned potential is poor for open 4f shells, so it melted La in place of Nd, and only the DFT relaxation tells the two apart. There Nd is trivalent, with its 4f electrons held in the core, so their levels are left out of the gap.", "check_against_measurements": "This method missed its check: for six elements, differences between mean shifts were 0.32 V off, where 0.25 was allowed and predicting no change gives 0.44. That supports a large change's direction, and not its size. The other quantities are unchecked. No measured shift was compared for Nd. Measured with Sr alone, in other stacks: the most negative of five caps of unknown dose (Kirsch et al., Applied Physics Letters, 2008), whose shifts were 0.25 to 0.6 V in size (Sivasubramani et al., VLSI Symposium 2007).", "limits": "There is no silicon channel, gate metal or fixed charge, and the layer was put at the interface by hand. The potentials have no explicit long-range electrostatics. PET-MAD's energies favour large dipoles more than r²SCAN's do, so it probably exaggerates differences between layers. The slab's free faces can set its gap. The melt's height is fixed by an assumed volume for each oxide, which the added thickness mostly repeats.", "note": "This is one small glass. Its step scatters from glass to glass by 0.6 to 1.2 V, depending on the layer, so only the mean of many is a prediction. A state's shares are as our DFT code divides it among the atoms, and another division would give other shares.", "caution": "Some of these results are doubtful; see the notes after them.", "zero_of_the_shifts": "The blank only adds HfO₂ to HfO₂, which should shift nothing, yet its vacuum step lies 0.26 ± 0.05 V from that of the stack with no layer, for an unknown cause. So the zero of these shifts is unsure by about that much, and those from the blank were mostly more negative than the measured ones.", "threshold_shift_of_all_cells_V": {"mean": -0.916, "standard_error": 0.079, "cells": 127, "mean_from_the_stack_with_no_layer": -0.652}, "r2SCAN": {"vacuum_step_hafnia_less_silica_eV": -0.505, "slab_gap_eV": 4.202, "highest_filled_state_shares": {"Si": 0.02, "O": 0.96, "Hf": 0.0, "Nd": 0.02, "Sr": 0.0}, "lowest_empty_state_shares": {"Si": 0.0, "O": 0.42, "Hf": 0.56, "Nd": 0.01, "Sr": 0.0}, "threshold_shift_V": -1.408, "largest_force_left_eV_per_angstrom": 0.101, "dopants": {"Nd": {"effective_coordination_number": 4.96, "oxygen_bond_angstrom": 2.365, "share_of_its_oxygens_on_Si": 0.81, "share_of_its_oxygens_on_Hf": 0.39}, "Sr": {"effective_coordination_number": 5.36, "oxygen_bond_angstrom": 2.518, "share_of_its_oxygens_on_Si": 0.9, "share_of_its_oxygens_on_Hf": 0.2}}, "Si_O_Si_bridges": 36, "oxygens_on_one_Si": 24, "O_O_bonds": 0}, "structure_from_the_learned_potentials": {"cell_angstrom": [10.5, 10.5, 29.0], "elements": "Si Si O O O O Si Si O Si Si Si O O Si O O O O O Si Si Si O Si Si O O Si Si O Si O O O O O Si Si O O O O O O O O O O O Si O Si O O O Si O O O Si O O O O O O O O Si Si O O O O O O O O Hf Hf O Hf Hf O O Hf O O Hf Hf O O O Hf O O O O O O O Hf O O Hf Hf Hf Hf O O Hf Hf O O O Hf Hf O O O O O O Hf O O Hf Hf O O O O Hf O O Hf O O O Hf O Hf O Nd O O O O O Nd O Nd Sr O Sr O O Nd Nd O Nd O", "tags": "0101000101110111110101010110000011101111000110111011010110100001100110101222221122222221122112121212111111122221122122211121221212122111112211111111111111111111111", "positions_angstrom": [[0.085, 1.847, 6.098], [1.154, 8.37, 9.274], [5.733, 1.923, 8.761], [2.846, 3.818, 13.838], [9.48, 2.924, 5.467], [9.494, 8.159, 6.038], [8.336, 3.964, 6.094], [1.272, 1.16, 16.6], [6.788, 7.422, 5.808], [2.3, 4.922, 12.749], [6.863, 0.924, 9.446], [5.35, 0.311, 12.098], [6.843, 3.628, 5.519], [1.864, 9.493, 10.173], [6.953, 8.226, 9.054], [3.574, 5.513, 11.951], [7.622, 7.807, 10.468], [10.442, 3.654, 14.86], [8.656, 5.58, 5.989], [5.788, 0.601, 13.631], [0.212, 9.227, 6.389], [10.403, 3.343, 11.42], [4.4, 2.756, 8.366], [8.895, 1.307, 14.595], [8.275, 7.118, 6.47], [9.183, 7.731, 11.116], [1.407, 0.486, 15.171], [4.267, 8.167, 5.027], [3.259, 9.254, 5.777], [3.869, 7.798, 8.145], [1.657, 8.867, 5.666], [5.261, 3.991, 5.78], [0.199, 4.465, 18.02], [9.081, 6.404, 12.052], [2.418, 2.325, 16.707], [4.216, 2.88, 5.155], [6.454, 1.015, 11.028], [9.419, 2.576, 15.443], [8.909, 7.97, 15.824], [3.599, 3.093, 9.687], [1.594, 2.156, 5.549], [10.28, 0.24, 5.902], [2.362, 7.375, 8.573], [5.293, 7.878, 9.125], [3.95, 1.214, 11.915], [8.092, 7.309, 8.09], [8.329, 1.576, 9.178], [6.744, 5.152, 11.716], [7.724, 5.141, 14.1], [3.715, 9.208, 7.347], [8.149, 5.129, 12.537], [9.347, 9.096, 11.904], [5.203, 6.975, 5.706], [7.643, 8.413, 14.944], [8.313, 3.641, 7.674], [4.4, 6.184, 16.516], [3.98, 7.563, 15.694], [0.012, 2.103, 7.7], [10.441, 7.564, 10.025], [4.516, 6.73, 7.146], [3.172, 1.799, 5.826], [5.078, 5.465, 5.08], [3.427, 1.845, 7.437], [1.213, 4.262, 11.707], [10.082, 3.456, 9.798], [3.462, 0.288, 5.27], [4.916, 3.97, 7.392], [5.123, 9.314, 11.655], [6.964, 9.874, 8.865], [9.313, 2.744, 8.568], [1.281, 7.535, 14.314], [0.502, 9.185, 8.008], [3.591, 0.758, 18.491], [4.407, 4.294, 22.16], [1.93, 2.538, 23.918], [4.739, 6.044, 23.972], [9.989, 2.536, 23.973], [1.93, 6.041, 23.919], [4.657, 7.396, 14.251], [9.588, 6.063, 18.661], [3.296, 9.54, 22.445], [7.179, 9.542, 23.917], [5.884, 7.79, 23.547], [0.633, 4.286, 23.548], [4.407, 0.792, 22.161], [1.879, 7.791, 21.96], [0.632, 7.787, 23.547], [5.723, 9.517, 20.172], [3.078, 9.5, 20.284], [0.635, 0.787, 23.548], [8.547, 9.539, 22.445], [3.044, 5.978, 20.317], [5.729, 2.312, 19.538], [9.659, 0.788, 22.16], [4.276, 2.636, 17.949], [7.129, 7.787, 21.96], [4.337, 9.015, 16.367], [1.93, 9.539, 23.918], [6.16, 0.012, 17.912], [7.181, 6.042, 23.92], [8.21, 2.61, 20.282], [3.044, 7.745, 18.432], [6.677, 4.11, 19.886], [2.951, 4.405, 18.195], [8.602, 0.904, 18.455], [1.641, 7.812, 19.877], [1.673, 4.222, 19.792], [3.296, 6.043, 22.446], [5.882, 0.79, 23.548], [4.738, 9.54, 23.972], [7.177, 2.539, 23.917], [4.452, 9.391, 18.448], [9.798, 9.726, 18.602], [9.99, 6.037, 23.97], [1.879, 4.29, 21.962], [5.503, 4.403, 18.175], [8.546, 2.537, 22.446], [8.546, 6.038, 22.445], [4.736, 2.543, 23.973], [8.296, 9.346, 20.04], [2.981, 2.603, 20.302], [9.141, 9.327, 16.72], [9.657, 4.286, 22.161], [1.099, 0.208, 17.922], [3.296, 2.542, 22.445], [7.129, 0.789, 21.961], [0.572, 5.963, 20.074], [5.881, 4.291, 23.549], [9.336, 2.806, 18.459], [7.127, 4.291, 21.962], [8.122, 4.495, 18.532], [1.879, 0.792, 21.96], [9.658, 7.789, 22.158], [6.797, 7.761, 19.973], [5.751, 5.945, 20.2], [8.239, 3.101, 16.438], [6.935, 0.646, 19.694], [8.366, 6.39, 20.228], [4.408, 7.792, 22.159], [9.989, 9.537, 23.972], [1.989, 0.773, 19.825], [0.525, 2.429, 19.586], [4.306, 6.068, 18.652], [2.312, 7.358, 15.592], [5.338, 7.166, 12.189], [8.619, 6.687, 16.852], [1.455, 6.015, 13.664], [5.168, 2.312, 16.28], [5.698, 7.636, 18.322], [0.07, 7.823, 18.444], [10.427, 10.425, 13.295], [9.058, 3.789, 12.191], [2.234, 1.176, 10.314], [5.03, 3.519, 11.614], [10.276, 7.61, 14.981], [3.608, 1.497, 14.55], [1.53, 8.747, 13.348], [10.335, 1.951, 16.735], [1.716, 4.625, 15.921], [6.86, 5.056, 16.17], [0.407, 1.798, 11.688], [6.939, 0.098, 15.68], [0.599, 9.669, 20.148]]}, "structure_after_r2SCAN": {"cell_angstrom": [10.5, 10.5, 29.0], "elements": "Si Si O O O O Si Si O Si Si Si O O Si O O O O O Si Si Si O Si Si O O Si Si O Si O O O O O Si Si O O O O O O O O O O O Si O Si O O O Si O O O Si O O O O O O O O Si Si O O O O O O O O Hf Hf O Hf Hf O O Hf O O Hf Hf O O O Hf O O O O O O O Hf O O Hf Hf Hf Hf O O Hf Hf O O O Hf Hf O O O O O O Hf O O Hf Hf O O O O Hf O O Hf O O O Hf O Hf O Nd O O O O O Nd O Nd Sr O Sr O O Nd Nd O Nd O", "tags": "0101000101110111110101010110000011101111000110111011010110100001100110101222221122222221122112121212111111122221122122211121221212122111112211111111111111111111111", "positions_angstrom": [[0.085, 1.847, 6.098], [1.181, 8.406, 9.272], [5.733, 1.923, 8.761], [3.042, 3.849, 13.603], [9.48, 2.924, 5.467], [9.494, 8.159, 6.038], [8.336, 3.964, 6.094], [1.489, 1.211, 16.348], [6.788, 7.422, 5.808], [2.442, 4.962, 12.557], [6.885, 0.921, 9.408], [5.43, 0.276, 12.013], [6.843, 3.628, 5.519], [1.908, 9.552, 10.123], [6.974, 8.245, 9.03], [3.677, 5.558, 11.709], [7.637, 7.867, 10.457], [10.631, 3.563, 14.576], [8.656, 5.58, 5.989], [5.905, 0.504, 13.541], [0.212, 9.227, 6.389], [10.482, 3.401, 11.344], [4.4, 2.756, 8.366], [9.038, 1.22, 14.438], [8.275, 7.118, 6.47], [9.211, 7.798, 11.105], [1.636, 0.556, 14.912], [4.267, 8.167, 5.027], [3.259, 9.254, 5.777], [3.869, 7.798, 8.145], [1.657, 8.867, 5.666], [5.261, 3.991, 5.78], [0.42, 4.53, 17.721], [9.128, 6.461, 12.018], [2.597, 2.413, 16.474], [4.216, 2.88, 5.155], [6.54, 1.019, 10.996], [9.593, 2.53, 15.219], [9.094, 7.886, 15.65], [3.612, 3.097, 9.689], [1.594, 2.156, 5.549], [10.28, 0.24, 5.902], [2.362, 7.375, 8.573], [5.316, 7.864, 9.111], [4.053, 1.228, 11.882], [8.092, 7.309, 8.09], [8.35, 1.567, 9.159], [6.83, 5.219, 11.511], [7.707, 5.088, 13.932], [3.715, 9.208, 7.347], [8.19, 5.164, 12.407], [9.366, 9.18, 11.854], [5.203, 6.975, 5.706], [7.907, 8.313, 14.666], [8.313, 3.641, 7.674], [4.743, 6.299, 16.26], [4.259, 7.639, 15.421], [0.012, 2.103, 7.7], [10.468, 7.61, 10.024], [4.516, 6.73, 7.146], [3.172, 1.799, 5.826], [5.078, 5.465, 5.08], [3.427, 1.845, 7.437], [1.293, 4.325, 11.577], [10.105, 3.499, 9.743], [3.462, 0.288, 5.27], [4.916, 3.97, 7.392], [5.151, 9.334, 11.463], [6.958, 9.884, 8.794], [9.313, 2.744, 8.568], [1.464, 7.547, 14.196], [0.502, 9.185, 8.008], [3.838, 0.883, 18.191], [4.683, 4.396, 21.88], [2.206, 2.641, 23.638], [5.015, 6.146, 23.692], [10.265, 2.639, 23.693], [2.206, 6.143, 23.639], [4.841, 7.494, 13.943], [9.808, 6.116, 18.388], [3.572, 9.643, 22.165], [7.455, 9.644, 23.637], [6.16, 7.892, 23.267], [0.908, 4.388, 23.268], [4.682, 0.894, 21.881], [2.155, 7.894, 21.68], [0.908, 7.89, 23.267], [5.986, 9.638, 19.888], [3.346, 9.612, 20.003], [0.911, 0.889, 23.268], [8.823, 9.642, 22.165], [3.29, 6.091, 20.037], [5.995, 2.416, 19.27], [9.935, 0.89, 21.88], [4.465, 2.82, 17.748], [7.405, 7.889, 21.68], [4.675, 9.098, 16.072], [2.206, 9.641, 23.638], [6.395, 0.161, 17.602], [7.457, 6.145, 23.64], [8.466, 2.695, 20.023], [3.282, 7.883, 18.157], [6.93, 4.225, 19.655], [3.15, 4.553, 17.883], [8.868, 0.964, 18.22], [1.883, 7.9, 19.6], [1.911, 4.322, 19.507], [3.571, 6.145, 22.166], [6.158, 0.892, 23.268], [5.014, 9.642, 23.692], [7.453, 2.641, 23.637], [4.711, 9.523, 18.18], [10.044, 9.786, 18.347], [10.266, 6.14, 23.69], [2.155, 4.392, 21.682], [5.681, 4.528, 18.05], [8.822, 2.639, 22.166], [8.822, 6.14, 22.165], [5.012, 2.646, 23.693], [8.565, 9.435, 19.792], [3.255, 2.724, 19.99], [9.252, 9.281, 16.525], [9.933, 4.388, 21.881], [1.361, 0.239, 17.654], [3.572, 2.644, 22.165], [7.405, 0.892, 21.681], [0.811, 6.029, 19.805], [6.157, 4.394, 23.269], [9.564, 2.87, 18.199], [7.402, 4.394, 21.682], [8.333, 4.547, 18.276], [2.155, 0.894, 21.68], [9.933, 7.891, 21.878], [7.061, 7.864, 19.703], [5.998, 6.095, 19.965], [8.464, 3.114, 16.224], [7.191, 0.755, 19.412], [8.613, 6.452, 19.966], [4.684, 7.894, 21.879], [10.265, 9.64, 23.692], [2.244, 0.864, 19.542], [0.792, 2.513, 19.302], [4.56, 6.225, 18.396], [2.591, 7.437, 15.391], [5.39, 7.159, 11.881], [8.709, 6.657, 16.676], [1.653, 6.029, 13.536], [5.319, 2.861, 16.012], [5.938, 7.778, 18.074], [0.295, 7.882, 18.196], [10.579, 10.505, 13.12], [9.125, 3.834, 12.09], [2.353, 1.212, 10.356], [5.157, 3.538, 11.562], [10.52, 7.448, 14.975], [3.855, 1.586, 14.424], [1.544, 8.758, 13.204], [10.538, 1.947, 16.5], [1.864, 4.595, 15.659], [6.924, 4.872, 15.995], [0.508, 1.85, 11.601], [7.149, -0.173, 15.406], [0.857, 9.755, 19.888]]}, "notes_on_the_results": {"known_limit": "Where our DFT code holds a lanthanide's 4f shell in the core, it uses pslibrary's PAW files with an added f projector. That projector was set by agreement with VASP, so a repeat in VASP isn't wholly independent. "}, "run_times": ["melt and quench of 2 cells with the learned potential PET-MAD, 64 runs (163 atoms): 2,033 to 6,012 s each on 4 vCPUs (AMD EPYC, Intel Xeon).", "r²SCAN relaxation in our DFT code, 127 runs (163 atoms): 137 to 803 s each on 16 vCPUs (AMD EPYC, Intel Xeon).", "HSE06 single point in our DFT code, 4 runs (163 atoms): 498 to 912 s each on 16 vCPUs (AMD EPYC, Intel Xeon)."]}